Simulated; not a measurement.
{"formula": "Ba3PdZn", "space_group": "P2_1/m", "property": "Bader charges", "method": {"name": "r²SCAN, with Bader's analysis of the density", "program": "our DFT code", "known_error": "In our tests on over 100 crystals, our DFT code's and VASP's mean charges of an element differed by 0.01 e in the median, and by about 0.3 e at most, in perchlorates, where our DFT code's match a calculation with all the electrons."}, "notes": ["Sites are numbered by element in the order of the structure's list, and are given only where an element's atoms differ by 0.05 e or more.", "A Bader charge is not an oxidation state: in a salt it's usually smaller, and in an alloy it also counts how the atoms share the space.", "Our own script averages the atoms' charges, and gives any maximum of the density on a bond between two like atoms of a non-metal or metalloid to those atoms.", "Electrons between the atoms, as in an electride, count as an atom's unless the density has a maximum there."], "structure": {"cell": {"a": 9.186, "b": 4.479, "c": 9.895, "beta": 111.61}, "sites": [["Ba", "2e", 0.1275, 0.25, 0.2388], ["Ba", "2e", 0.2984, 0.25, 0.9302], ["Ba", "2e", 0.6236, 0.25, 0.3855], ["Pd", "2e", 0.6101, 0.25, 0.8115], ["Zn", "2e", 0.0336, 0.25, 0.5566]], "relaxed_in": "r²SCAN", "starting_structure": "a calculated one from the Alexandria database"}, "values": {"mean_charges_e": {"Ba": 0.91, "Pd": -1.83, "Zn": -0.91}, "charges_of_unlike_sites_e": {"Ba1": 0.88, "Ba2": 0.89, "Ba3": 0.97}, "mean_basin_volumes_Å3": {"Ba": 36.8, "Pd": 45.0, "Zn": 33.8}}, "ground_state": {"method": "r²SCAN", "program": "our DFT code", "energy_above_hull_meV_per_atom": 69, "magnetic_order": "none"}, "run_times": {"this_property": ["Our DFT code, r²SCAN single point with Bader charges (10 atoms, 240 k-points): 18 s on 16 vCPUs (AMD EPYC)."]}}